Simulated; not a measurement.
{"formula": "TaHSeS", "space_group": "R3m", "property": "band gap", "method": {"name": "HSE06, without phonons or spin–orbit coupling, but for the values that name the coupling", "program": "dft", "known_error": "In our tests on 150 semiconductors to which it gave 1 to 4 eV, HSE06 missed the measured gap by 0.3 eV on average, and was up to about 1 eV too narrow in ionic ones."}, "notes": ["HSE06's band edges were sought on its k-mesh, at points where the ground state's bands lie at or near their edges, and where its own levels pointed to a narrower gap. So a place that symmetry doesn't fix is usually taken from those bands, and is only rough.", "The change that spin–orbit coupling makes to the gap is from HSE06 made self-consistent with it.", "In our tests on 16 gaps under 4 eV, HSE06 with the coupling was 0.2 eV narrower than measured on average, and it can be 1 eV narrower in an ionic crystal.", "Coordinates of k are in the reciprocal axes of the conventional cell."], "structure": {"cell": {"a": 3.373, "c": 19.578}, "sites": [["Ta", "3a", 0, 0, 0], ["H", "3a", 0, 0, 0.3365], ["Se", "3a", 0, 0, 0.7574], ["S", "3a", 0, 0, 0.5852]], "relaxed_in": "r²SCAN+rVV10", "starting_structure": "a calculated one from the Alexandria database"}, "values": {"band_gap_eV": 2.47, "gap_type": "indirect", "valence_top_at": "near k = (0, 0.07, 1.47)", "conduction_bottom_at": "near k = (0.17, 0.17, 0)", "least_direct_gap_eV": 2.78, "least_direct_gap_at": "near k = (0.01, 0.03, 1.5)", "band_gap_with_spin_orbit_eV": 2.29, "least_direct_gap_with_spin_orbit_eV": 2.67}, "ground_state": {"method": "r²SCAN+rVV10", "program": "dft", "energy_above_hull_meV_per_atom": 1, "band_gap_eV": 2.01, "band_gap_with_spin_orbit_eV": 1.84, "magnetic_order": "none"}, "run_times": {"this_property": ["HSE06 single point with band energies, 2 runs (4 atoms, bands at 5 k-points): 5 s (50 k-points) and 20 s (196 k-points) on 16 vCPUs (Intel Xeon).", "HSE06+SOC single point with band energies (4 atoms, 50 k-points, bands at 5 k-points): 40 s on 16 vCPUs (Intel Xeon).", "Together these used 17 vCPU-minutes."]}}